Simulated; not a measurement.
{"formula": "Cs2Hg3I8", "space_group": "Cm", "property": "relaxed structure and ground state", "method": {"name": "PBE", "program": "dft", "in_general": "The crystal is relaxed with density functional theory in a plane-wave PAW code, using PBE, a GGA functional, with spin. DFT starts from a learned potential's guess (PET-MAD or PET-OMat) where that lies near the starting structure, and from the starting structure too where the guess goes far. A few collinear magnetic orders are tried wherever a moment survives, and the relaxation keeps the starting symmetry unless such an order lowers it. All this is at 0 K, for perfectly ordered crystals, without zero-point energy, spin–orbit coupling, a Hubbard U or long-range dispersion forces.", "caveats": ["Spin–orbit coupling, which is left out, may narrow this gap. In our tests on 207 iodides, pooled over methods from PBE and r²SCAN to hybrids and G₀W₀, it took 0.2 eV off the gap in the median, and up to 0.5."]}, "structure": {"cell": {"a": 7.676, "b": 22.78, "c": 8.316, "beta": 109.74}, "sites": [["Cs", "4b", 0, 0.1363, 0], ["Hg", "2a", 0.1695, 0, 0.5063], ["Hg", "4b", 0.3397, 0.1913, 0.6275], ["I", "2a", 0.232, 0, 0.8503], ["I", "2a", 0.8556, 0, 0.2234], ["I", "4b", -0.0054, 0.3111, 0.9809], ["I", "4b", 0.4352, 0.3034, 0.5038], ["I", "4b", 0.4166, 0.0965, 0.4421]], "relaxed_in": "PBE", "starting_structure": "a calculated one from the Materials Project", "before_relaxation": {"space_group": "Cm", "cell": {"a": 7.494, "b": 22.362, "c": 7.89, "beta": 109.2}, "sites": [["Cs", "4b", 0, 0.1328, 0], ["Hg", "2a", 0.2146, 0, 0.5385], ["Hg", "4b", 0.3611, 0.1924, 0.6295], ["I", "2a", 0.3013, 0, 0.9017], ["I", "2a", 0.8767, 0, 0.2675], ["I", "4b", 0.0023, 0.3075, 0.9974], ["I", "4b", 0.451, 0.306, 0.4931], ["I", "4b", 0.4538, 0.0957, 0.4472]]}}, "values": {"volume_Å3_per_atom": 52.64, "density_g_per_cm3": 4.57, "formation_energy_eV_per_atom": -0.73, "band_gap_eV": 1.81, "least_direct_gap_eV": 1.81, "magnetic_order": "none"}, "notes_on_the_results": {"notes": ["Relaxed Cs₂Hg₃I₈: space group Cm, 13 atoms in the primitive cell, 52.64 Å³ per atom, 4.57 g/cm³", "Neighbours: Cs has 8 I at 3.96 to 4.59 Å [1 more I at 5.33 Å]. Hg1 has 4 I (2 at 2.74 and 2 at 3.07 Å) [HgI₄, with angles of 92, 105, 106 and 134°]. Hg2 has 4 I at 2.77 to 2.94 Å [HgI₄ tetrahedron, angles 102 to 118°]. I1 and I2 have 1 Hg at 2.74 Å and 2 Cs at 3.96 to 3.98 Å. I3 has 1 Hg at 2.77 Å and 3 Cs (1 at 3.99, 1 at 4.01 and 1 at 4.03 Å). I4 has 2 Hg at 2.93 and 2.94 Å (106° apart) and 2 Cs at 4.22 and 4.59 Å. I5 has 2 Hg at 2.83 and 3.07 Å (101° apart) and 1 Cs at 4.08 Å.", "Formation energy: −0.730 eV per atom, from bcc Cs (space group Im-3m), bcc Hg (space group Im-3m; PBE puts this form 12 meV per atom lower than α-Hg) and solid I₂ (space group Cmce).", "Magnetism: no moments survive from a start with parallel spins.", "Band gap (PBE): 1.81 eV, direct, at Γ. Spin–orbit coupling, which is left out, may narrow this gap. In our tests on 207 iodides, pooled over methods from PBE and r²SCAN to hybrids and G₀W₀, it took 0.2 eV off the gap in the median, and up to 0.5."]}, "run_times": {"this_calculation": ["PBE single point (13 atoms, 15 k-points, spin-polarised): 29 s on 4 vCPUs (AMD EPYC).", "PBE relaxation, 2 runs (13 atoms, 15 k-points): 39 s (8 steps) and 52 s (6 steps) on 4 vCPUs (AMD EPYC).", "PBE relaxation (13 atoms, 60 k-points, 2 steps): 17 s on 16 vCPUs (AMD EPYC).", "PBE single point with band energies (13 atoms, 15 k-points, bands at 47 k-points): 18 s on 16 vCPUs (AMD EPYC).", "PBE single point with band energies (13 atoms, 15 k-points, bands at 5 k-points): 18 s on 4 vCPUs (AMD EPYC).", "Together these used 19 vCPU-minutes."]}}